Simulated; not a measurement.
{"material": "amorphous SiO₂/largely crystalline HfO₂ with an oxide layer of 75% Ag and 25% Sr", "family": "dipole layers between amorphous silica and largely crystalline hafnia", "design": {"dopant": "Ag", "codopant": "Sr", "share": 25}, "added_cations_1e14_per_cm2": {"Ag": 5.44, "Sr": 1.81}, "method": "Learned potentials made this structure. NEP89 quenched the two films, and PET-MAD relaxed them, and then, with every mass set to 25 u, melted the middle of the stack at 5000 K, held it at 3200 K for 4.5 ps, cooled it to 1400 K in 9 ps and then to 100 K, and relaxed it. r²SCAN at 500 eV (PAW, Γ point, dipole correction) then relaxed it for up to 12 steps, towards 0.12 eV/Å. Atoms tagged 0 stayed where the potentials put them, and those tagged 2 moved as one body. The undoped stacks' and crystalline oxides' values were calculated beforehand in the DFT code, with the same PAW files. A threshold shift is the vacuum step of a blank, which is the same stack with a layer of HfO₂, less this stack's.", "check_against_measurements": "This method missed its check: for six elements, differences between mean shifts were 0.32 V off, where 0.25 was allowed and predicting no change gives 0.44. That supports a large change's direction, and not its size. The other quantities are unchecked. No measured shift was compared for Ag. Measured with Sr alone, in other stacks: the most negative of five caps of unknown dose (Kirsch et al., Applied Physics Letters, 2008), whose shifts were 0.25 to 0.6 V in size (Sivasubramani et al., VLSI Symposium 2007).", "limits": "There is no silicon channel, gate metal or fixed charge, and the layer was put at the interface by hand. The potentials have no explicit long-range electrostatics. PET-MAD's energies favour large dipoles more than r²SCAN's do, so it probably exaggerates differences between layers. The slab's free faces can set its gap. The melt's height is fixed by an assumed volume for each oxide, which the added thickness mostly repeats.", "note": "This is one small glass. Its step scatters from glass to glass by 0.6 to 1.2 V, depending on the layer, so only the mean of many is a prediction. A state's shares are as the DFT code divides it among the atoms, and another division would give other shares.", "zero_of_the_shifts": "The blank only adds HfO₂ to HfO₂, which should shift nothing, yet its vacuum step lies 0.26 ± 0.05 V from that of the stack with no layer, for an unknown cause. So the zero of these shifts is unsure by about that much, and those from the blank were mostly more negative than the measured ones.", "threshold_shift_of_all_cells_V": {"mean": -1.051, "standard_error": 0.075, "cells": 123, "mean_from_the_stack_with_no_layer": -0.787}, "r2SCAN": {"vacuum_step_hafnia_less_silica_eV": -1.065, "slab_gap_eV": 2.416, "highest_filled_state_shares": {"Si": 0.01, "O": 0.4, "Hf": 0.02, "Sr": 0.0, "Ag": 0.57}, "lowest_empty_state_shares": {"Si": 0.04, "O": 0.39, "Hf": 0.03, "Sr": 0.0, "Ag": 0.54}, "threshold_shift_V": -0.718, "largest_force_left_eV_per_angstrom": 0.205, "dopants": {"Ag": {"effective_coordination_number": 2.58, "oxygen_bond_angstrom": 2.269, "share_of_its_oxygens_on_Si": 0.73, "share_of_its_oxygens_on_Hf": 0.45}, "Sr": {"effective_coordination_number": 5.99, "oxygen_bond_angstrom": 2.609, "share_of_its_oxygens_on_Si": 0.38, "share_of_its_oxygens_on_Hf": 0.92}}, "Si_O_Si_bridges": 42, "oxygens_on_one_Si": 12, "O_O_bonds": 0}, "structure_from_the_learned_potentials": {"cell_angstrom": [10.5, 10.5, 29.0], "elements": "Si Si Si O O Si O Si O O O O O Si O Si O Si O O O Si O O Si O O O O O Si Si Si O Si Si O Si O O O O Si O Si O O O O O Si Si O O O Si Si O O O Si O O Si O O O O O O O O O O Hf O Hf Hf Hf O O Hf O O O O O O Hf Hf O Hf Hf O O Hf Hf O O Hf Hf Hf O O O Hf O Hf O Hf Hf O O O O O Hf O O Hf O O O O O O O O O O Hf O O O O O Hf O O Hf O O O Hf O Sr O O O Ag Sr Ag Ag Ag Ag O Ag", "tags": "0111111110000101010111011111001000110011111001111100000000010000100101112111222211211221122121221212212121112212111211221111212112112221212222211111111111111", "positions_angstrom": [[6.223, 4.49, 6.662], [6.056, 4.296, 9.73], [8.459, 2.698, 10.562], [5.923, 1.94, 12.261], [9.962, 8.357, 11.066], [1.042, 5.598, 10.859], [0.968, 5.056, 9.338], [1.323, 0.172, 12.807], [10.05, 5.813, 11.472], [4.187, 0.811, 6.011], [7.568, 8.087, 6.113], [6.368, 3.982, 8.19], [7.666, 4.291, 5.914], [3.023, 0.171, 15.262], [9.73, 7.758, 7.594], [4.818, 5.698, 16.479], [4.166, 2.169, 8.206], [7.19, 0.913, 12.25], [9.373, 4.705, 7.848], [8.465, 1.907, 11.968], [1.708, 3.652, 14.234], [4.596, 2.299, 11.447], [4.89, 8.663, 6.466], [1.177, 1.741, 12.373], [9.034, 7.094, 11.583], [5.6, 5.81, 9.898], [7.846, 6.944, 10.517], [7.067, 10.419, 10.959], [3.679, 10.112, 8.305], [10.27, 10.38, 7.322], [7.497, 0.17, 9.398], [9.988, 9.17, 8.336], [6.169, 7.696, 6.922], [6.127, 0.39, 8.487], [6.328, 7.248, 10.05], [1.938, 3.151, 12.758], [9.416, 6.224, 5.565], [9.2, 7.764, 6.059], [9.892, 3.31, 10.245], [1.781, 4.458, 11.746], [4.11, 4.255, 16.154], [1.601, 9.75, 11.466], [0.997, 8.549, 10.552], [8.571, 9.499, 9.013], [10.389, 3.931, 8.861], [5.527, 8.034, 11.195], [8.177, 1.645, 9.358], [7.379, 3.906, 10.595], [1.743, 7.102, 10.799], [7.27, 0.232, 13.664], [9.216, 4.729, 6.218], [3.746, 9.859, 6.685], [6.428, 7.874, 8.546], [5.076, 3.48, 6.056], [2.205, 9.547, 6.144], [0.645, 10.102, 5.988], [0.906, 2.618, 6.319], [0.977, 9.071, 8.956], [0.717, 1.18, 5.517], [4.839, 3.477, 10.395], [3.995, 2.358, 6.585], [5.842, 6.102, 6.624], [2.51, 2.918, 6.193], [4.596, 0.791, 8.968], [4.256, 0.959, 10.545], [0.59, 2.769, 7.939], [10.373, 3.712, 5.642], [0.149, 10.176, 13.773], [10.183, 8.895, 5.293], [3.511, 2.73, 12.522], [6.011, 5.432, 17.552], [3.139, 9.282, 16.111], [9.804, 4.678, 21.884], [4.586, 0.56, 20.048], [9.694, 5.737, 18.688], [8.174, 0.981, 20.059], [1.055, 0.543, 22.177], [6.304, 8.451, 23.274], [2.8, 3.205, 23.277], [6.304, 9.925, 21.885], [3.071, 4.067, 18.765], [10.019, 1.71, 19.299], [6.304, 1.953, 21.692], [3.886, 1.402, 17.772], [2.238, 8.089, 18.859], [4.552, 1.908, 23.65], [1.054, 1.913, 23.65], [0.864, 0.016, 20.119], [5.011, 2.456, 16.452], [9.804, 3.207, 23.277], [2.805, 9.928, 21.891], [8.586, 8.934, 17.712], [6.301, 3.204, 23.276], [9.67, 0.372, 17.886], [1.054, 7.161, 23.65], [9.807, 8.456, 23.278], [0.795, 8.529, 20.167], [2.804, 1.955, 21.691], [5.695, 3.006, 19.138], [4.554, 0.541, 22.176], [4.552, 5.79, 22.17], [7.612, 1.197, 15.39], [6.307, 7.202, 21.688], [4.559, 5.904, 20.015], [8.05, 1.908, 23.648], [10.385, 0.088, 15.746], [9.703, 3.695, 18.538], [3.218, 2.21, 19.43], [8.055, 7.158, 23.643], [1.053, 5.795, 22.174], [6.416, 1.024, 19.223], [1.05, 4.355, 23.703], [8.357, 9.807, 15.906], [6.492, 2.844, 15.099], [0.205, 8.757, 16.591], [4.552, 4.35, 23.698], [1.826, 7.637, 16.512], [0.898, 6.019, 20.062], [9.81, 1.958, 21.693], [2.805, 8.454, 23.276], [3.719, 6.667, 17.263], [5.424, 6.381, 15.133], [9.771, 8.079, 19.157], [1.08, 5.913, 17.524], [8.052, 4.351, 23.699], [8.017, 5.555, 19.933], [9.806, 9.928, 21.89], [8.62, 6.845, 17.334], [9.424, 1.845, 15.498], [6.303, 4.675, 21.884], [2.672, 5.944, 19.069], [6.827, 9.552, 18.502], [4.555, 7.156, 23.643], [2.803, 7.205, 21.69], [9.815, 7.207, 21.691], [6.629, 1.385, 17.216], [8.053, 5.79, 22.172], [1.391, 2.112, 18.813], [2.801, 4.678, 21.888], [8.054, 0.54, 22.177], [4.556, 9.598, 23.701], [8.053, 9.6, 23.702], [1.056, 9.604, 23.707], [6.183, 4.896, 19.429], [1.715, 0.973, 15.816], [4.357, 9.19, 18.26], [8.499, 7.204, 13.091], [4.361, 1.066, 15.217], [1.895, 6.953, 14.747], [10.467, 7.138, 14.006], [1.224, 3.442, 16.559], [4.142, 9.406, 12.107], [7.992, 6.775, 15.237], [5.494, 7.166, 13.152], [6.3, 4.527, 13.742], [2.743, 10.383, 13.634], [3.25, 5.422, 13.914]]}, "structure_after_r2SCAN": {"cell_angstrom": [10.5, 10.5, 29.0], "elements": "Si Si Si O O Si O Si O O O O O Si O Si O Si O O O Si O O Si O O O O O Si Si Si O Si Si O Si O O O O Si O Si O O O O O Si Si O O O Si Si O O O Si O O Si O O O O O O O O O O Hf O Hf Hf Hf O O Hf O O O O O O Hf Hf O Hf Hf O O Hf Hf O O Hf Hf Hf O O O Hf O Hf O Hf Hf O O O O O Hf O O Hf O O O O O O O O O O Hf O O O O O Hf O O Hf O O O Hf O Sr O O O Ag Sr Ag Ag Ag Ag O Ag", "tags": "0111111110000101010111011111001000110011111001111100000000010000100101112111222211211221122121221212212121112212111211221111212112112221212222211111111111111", "positions_angstrom": [[6.223, 4.49, 6.662], [6.136, 4.29, 9.741], [8.517, 2.675, 10.552], [6.016, 1.854, 12.264], [10.067, 8.369, 11.176], [1.157, 5.614, 10.794], [0.996, 5.055, 9.285], [1.621, 0.276, 12.73], [10.179, 5.798, 11.442], [4.187, 0.811, 6.011], [7.568, 8.087, 6.113], [6.368, 3.982, 8.19], [7.666, 4.291, 5.914], [3.51, 0.388, 15.055], [9.73, 7.758, 7.594], [5.385, 5.896, 16.321], [4.166, 2.169, 8.206], [7.295, 0.866, 12.247], [9.373, 4.705, 7.848], [8.552, 1.882, 11.95], [1.94, 3.858, 14.196], [4.708, 2.275, 11.462], [4.89, 8.663, 6.466], [1.383, 1.843, 12.354], [9.14, 7.044, 11.558], [5.703, 5.802, 9.939], [8.005, 6.936, 10.422], [7.136, 10.393, 10.952], [3.679, 10.112, 8.305], [10.27, 10.38, 7.322], [7.5, 0.173, 9.387], [9.988, 9.17, 8.336], [6.169, 7.696, 6.922], [6.127, 0.39, 8.487], [6.455, 7.226, 10.031], [2.131, 3.271, 12.747], [9.416, 6.224, 5.565], [9.2, 7.764, 6.059], [9.951, 3.287, 10.248], [1.947, 4.504, 11.656], [4.611, 4.504, 15.913], [1.746, 9.793, 11.412], [1.072, 8.581, 10.552], [8.571, 9.499, 9.013], [10.389, 3.931, 8.861], [5.703, 8.032, 11.175], [8.189, 1.646, 9.344], [7.472, 3.914, 10.597], [1.828, 7.131, 10.729], [7.493, 0.192, 13.656], [9.216, 4.729, 6.218], [3.746, 9.859, 6.685], [6.428, 7.874, 8.546], [5.076, 3.48, 6.056], [2.205, 9.547, 6.144], [0.645, 10.102, 5.988], [0.906, 2.618, 6.319], [0.977, 9.071, 8.956], [0.717, 1.18, 5.517], [4.957, 3.427, 10.385], [3.995, 2.358, 6.585], [5.842, 6.102, 6.624], [2.51, 2.918, 6.193], [4.596, 0.791, 8.968], [4.288, 0.96, 10.55], [0.59, 2.769, 7.939], [10.373, 3.712, 5.642], [0.546, 10.239, 13.784], [10.183, 8.895, 5.293], [3.692, 2.82, 12.548], [6.559, 5.497, 17.383], [3.645, 9.509, 15.908], [10.59, 4.926, 21.763], [5.319, 0.858, 19.896], [10.433, 5.965, 18.603], [8.925, 1.218, 19.947], [1.841, 0.791, 22.056], [7.09, 8.699, 23.153], [3.586, 3.452, 23.155], [7.09, 10.173, 21.764], [3.78, 4.438, 18.585], [10.769, 2.015, 19.256], [7.089, 2.2, 21.57], [4.38, 1.827, 17.617], [2.895, 8.383, 18.722], [5.338, 2.156, 23.528], [1.84, 2.161, 23.528], [1.584, 0.248, 19.982], [5.534, 2.714, 16.192], [10.59, 3.454, 23.156], [3.591, 10.176, 21.77], [9.188, 9.066, 17.624], [7.087, 3.451, 23.155], [10.424, 0.776, 17.758], [1.84, 7.409, 23.529], [10.593, 8.703, 23.157], [1.452, 8.782, 20.053], [3.59, 2.203, 21.57], [6.346, 3.279, 19.173], [5.34, 0.789, 22.055], [5.337, 6.037, 22.049], [8.059, 1.319, 15.238], [7.093, 7.449, 21.566], [5.322, 6.18, 19.896], [8.836, 2.156, 23.527], [10.907, 0.403, 15.763], [10.433, 3.958, 18.432], [4.036, 2.618, 19.373], [8.841, 7.406, 23.522], [1.839, 6.042, 22.053], [7.157, 1.274, 19.117], [1.836, 4.603, 23.582], [8.903, 10.045, 15.902], [7.026, 3.035, 14.866], [0.735, 8.995, 16.517], [5.338, 4.597, 23.576], [2.357, 7.862, 16.331], [1.644, 6.286, 19.941], [10.596, 2.205, 21.572], [3.59, 8.701, 23.155], [4.314, 6.903, 17.096], [6.082, 6.605, 15.066], [10.417, 8.339, 19.066], [1.68, 6.188, 17.396], [8.838, 4.598, 23.578], [8.749, 5.776, 19.828], [10.592, 10.176, 21.769], [9.182, 7.037, 17.297], [9.841, 1.995, 15.228], [7.089, 4.923, 21.763], [3.443, 6.301, 18.97], [7.475, 9.818, 18.415], [5.341, 7.404, 23.522], [3.588, 7.452, 21.568], [10.6, 7.455, 21.569], [7.113, 1.662, 17.086], [8.838, 6.038, 22.051], [2.135, 2.529, 19.037], [3.587, 4.925, 21.767], [8.84, 0.787, 22.056], [5.342, 9.846, 23.58], [8.838, 9.848, 23.581], [1.842, 9.851, 23.585], [6.904, 5.154, 19.283], [2.251, 1.228, 15.653], [4.881, 9.684, 18.026], [8.508, 7.013, 13.039], [4.874, 1.242, 15.051], [2.219, 7.258, 14.552], [10.696, 7.8, 13.898], [2.006, 3.726, 16.592], [4.335, 9.332, 12.091], [8.531, 6.874, 15.253], [5.833, 7.197, 13.11], [7.458, 4.793, 13.572], [3.12, 10.579, 13.453], [3.495, 5.648, 13.784]]}, "run_times": ["melt and quench of 2 cells with the learned potential PET-MAD, 64 runs (157 atoms): 2,708 to 5,599 s each on 4 vCPUs (AMD EPYC, Intel Xeon).", "r²SCAN relaxation, 125 runs (157 atoms): 108 to 845 s each on 16 vCPUs (AMD EPYC, Intel Xeon).", "HSE06 single point, 4 runs (157 atoms): 424 to 968 s each on 16 vCPUs (AMD EPYC, Intel Xeon)."]}